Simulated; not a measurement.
{"formula": "BeSnN2", "space_group": "Pna2_1", "property": "Seebeck coefficient against doping and temperature", "of": {"carriers": "holes"}, "method": {"name": "Boltzmann equation at a constant relaxation time, on r²SCAN's bands with spin–orbit coupling", "program": "The DFT code and BoltzTraP2 26.3.1", "known_error": "In our only tests with gaps over 1 eV in r²SCAN, on three oxides and TiCoSb, whose gaps reach 2.2 eV, it fell short of all 14 measured coefficients, typically by a third."}, "notes": ["BoltzTraP2 interpolated the bands from 124 k-points that symmetry leaves distinct, and misses further points near the edges by about 1 meV.", "Each mass is that of one parabolic band with as many holes and the same conductivity or Seebeck coefficient.", "The values without an axis are for grains of all orientations side by side.", "While one sign of carrier conducts, the coefficient depends on how the relaxation time changes with energy, and not on its length. The second set of values has scattering in proportion to the density of states, which in doped crystals missed measurements by more, nearly always falling short, and sometimes had the wrong sign.", "Doping only moves the Fermi level in the static crystal's bands, which is crude at 10²¹ per cm³. Phonon drag and polarons are left out, and whether the crystal can be so doped or so heated isn't calculated.", "The remaining notes are on the crystal's structure and ground state.", "The gap in r²SCAN is typically 20 to 30% too narrow, by our tests."], "values": {"net_doping_per_cm3": [1e+18, 1e+19, 1e+20, 1e+21], "seebeck_coefficient_microvolt_per_K": {"300 K": [508, 313, 149, 74], "600 K": [649, 452, 268, 131], "900 K": [731, 534, 341, 172]}, "seebeck_coefficient_with_scattering_by_density_of_states_microvolt_per_K": {"300 K": [432, 239, 77, 39], "600 K": [547, 350, 167, 71], "900 K": [626, 428, 239, 104]}, "seebeck_coefficient_by_axis_microvolt_per_K": {"a": {"300 K": [552, 357, 187, 80], "600 K": [689, 492, 301, 138], "900 K": [755, 557, 361, 179]}, "b": {"300 K": [487, 292, 123, 62], "600 K": [612, 415, 232, 113], "900 K": [696, 498, 308, 153]}, "c": {"300 K": [549, 354, 186, 84], "600 K": [693, 496, 306, 144], "900 K": [764, 566, 370, 188]}}, "conductivity_over_relaxation_time_1e18_per_ohm_m_s": {"300 K": [0.029, 0.29, 2.4, 19], "600 K": [0.023, 0.23, 2.2, 19], "900 K": [0.021, 0.21, 2.0, 19]}, "conductivity_over_relaxation_time_by_axis_1e18_per_ohm_m_s": {"a": {"300 K": [0.015, 0.15, 1.6, 18], "600 K": [0.017, 0.17, 1.7, 18], "900 K": [0.018, 0.18, 1.8, 18]}, "b": {"300 K": [0.059, 0.57, 4.4, 22], "600 K": [0.036, 0.36, 3.2, 22], "900 K": [0.027, 0.27, 2.6, 21]}, "c": {"300 K": [0.014, 0.14, 1.4, 17], "600 K": [0.015, 0.15, 1.6, 18], "900 K": [0.017, 0.17, 1.7, 18]}}, "fermi_level_below_the_valence_band_top_eV": {"300 K": [-0.09, -0.03, 0.05, 0.2], "600 K": [-0.25, -0.13, 0.0, 0.18], "900 K": [-0.44, -0.26, -0.07, 0.15]}, "conductivity_mass_in_electron_masses": {"300 K": [0.96, 0.98, 1.2, 1.5], "600 K": [1.2, 1.2, 1.3, 1.5], "900 K": [1.4, 1.4, 1.4, 1.5]}, "seebeck_mass_in_electron_masses": {"300 K": [1.1, 1.1, 1.3, 2.6], "600 K": [1.7, 1.7, 1.8, 2.5], "900 K": [2.1, 2.1, 2.2, 2.5]}, "highest_power_factor_over_relaxation_time_1e10_W_per_m_K2_s": {"300 K": 11, "600 K": 33, "900 K": 57}, "doping_at_that_power_factor_per_cm3": {"300 K": 1e+21, "600 K": 1e+21, "900 K": 1e+21}, "seebeck_coefficient_at_that_power_factor_microvolt_per_K": {"300 K": 74, "600 K": 131, "900 K": 172}, "with_a_coefficient_of_at_least_100_microvolt_per_K": {"highest_power_factor_over_relaxation_time_1e10_W_per_m_K2_s": {"300 K": 8.1}, "doping_at_that_power_factor_per_cm3": {"300 K": 4e+20}, "seebeck_coefficient_at_that_power_factor_microvolt_per_K": {"300 K": 100}}, "gap_of_these_bands_eV": 1.8}, "structure": {"cell": {"a": 5.502, "b": 6.236, "c": 5.101}, "sites": [["Be", "4a", 0.0747, 0.1244, 0], ["Sn", "4a", 0.1036, 0.6223, 0.0032], ["N", "4a", 0.0527, 0.1014, 0.6532], ["N", "4a", 0.1032, 0.6472, 0.5959]], "relaxed_in": "r²SCAN", "starting_structure": "a guess, made by putting other elements into another crystal's structure, and relaxing or resizing it with learned potentials"}, "ground_state": {"method": "r²SCAN", "program": "dft", "energy_above_hull_meV_per_atom": 57, "magnetic_order": "none"}, "notes_on_the_results": {"notes": ["The bands have a gap of 1.80 eV, against a gap of 1.80 eV without spin–orbit coupling.", "Within 0.3 eV of their top, the valence bands have maxima at Γ (one valley), at Γ (one valley, 0.12 eV lower) and at Γ (one valley, 0.13 eV lower).", "The highest power factor is sought among the dopings of 10¹⁷ to 10²¹ per cm³ that give the coefficient the carriers' own sign, and leave the Fermi level within 0.5 eV of the gap. At 300, 600 and 900 K it is still rising at one of those limits. At 300 K its coefficient is under 100 μV/K in size, so the carriers' own conduction of heat would leave a poor thermoelectric."]}, "run_times": {"this_property": ["r²SCAN+SOC single point with band energies, 3 runs (16 atoms, 54 k-points): from 14 s (bands at 34 k-points) to 20 s (bands at 60 k-points) on 16 vCPUs (AMD EPYC), summing to 51 s.", "BoltzTraP2, band interpolation and Boltzmann transport (16 atoms, 14 bands, 124 irreducible k-points): 6 s on 4 vCPUs (AMD EPYC).", "BoltzTraP2, band interpolation and search for valleys (16 atoms, 14 bands, 124 irreducible k-points): 3 s on 4 vCPUs (AMD EPYC).", "Together these used 14 vCPU-minutes."]}}